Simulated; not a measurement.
{"formula": "Ge7Si9", "space_group": "Pm", "property": "point defect", "of": {"defect": "In on Ge's site", "site": ["Ge", "1a", 0.6266, 0, 0.6267]}, "method": {"name": "r²SCAN supercell at one k-point, searched from several starting structures in PBEsol, corrected for its size, and set against HSE06's band edges", "program": "VASP 6.6.1, with our DFT code for the band edges and the permittivity, and pydefect 0.10.1 for the correction", "known_error": "Twenty-four acceptors' levels were 0.26 eV from measured ones on average, and mostly too deep; formation energies were 0.5 eV off for Schottky and Frenkel pairs, nearly all in halides, and a like calculation of neutral oxygen vacancies was 0.8 eV off."}, "notes": ["Only the nearest neighbours are listed, so longer bonds may be left out."], "values": {"host_band_gap_eV": 0.99, "stable_charges": [0, -1], "transition_levels": [{"charges": "0/-1", "above_valence_band_eV": 0.02, "below_conduction_band_eV": 0.97, "kind": "shallow acceptor"}], "formation_energy_with_fermi_level_at_valence_band_top_eV": {"0": 1.3, "-1": 1.32}, "formation_energy_with_fermi_level_in_mid_gap_eV": 0.82, "growth_for_these_energies": {"favours_the_defect": "most", "chemical_potentials_from_elements_at_0_K_eV": {"In": 0.0, "Ge": 0.0}, "in_equilibrium_with": ["the phases into which the crystal would decompose, in its place", "elemental Ge", "elemental In"]}}, "structure": {"cell": {"a": 11.069, "b": 3.915, "c": 15.656, "beta": 90}, "sites": [["Ge", "1a", 0, 0, 0], ["Ge", "1a", 0.0033, 0, 0.4967], ["Ge", "1a", 0.0076, 0, 0.2487], ["Ge", "1a", 0.1261, 0, 0.6267], ["Ge", "1a", 0.1308, 0, 0.8733], ["Ge", "1a", 0.4998, 0, 0.4986], ["Ge", "1a", 0.6266, 0, 0.6267], ["Ge", "1a", 0.6306, 0, 0.3724], ["Ge", "1b", 0.253, 0.5, 0.1226], ["Ge", "1b", 0.2568, 0.5, 0.6262], ["Ge", "1b", 0.3813, 0.5, 0.2502], ["Ge", "1b", 0.3837, 0.5, 0.9964], ["Ge", "1b", 0.7574, 0.5, 0.625], ["Ge", "1b", 0.8768, 0.5, 0.2483], ["Si", "1a", 0.1286, 0, 0.1228], ["Si", "1a", 0.1329, 0, 0.3737], ["Si", "1a", 0.5038, 0, 0.7532], ["Si", "1a", 0.5066, 0, 0.2467], ["Si", "1a", 0.5094, 0, 0.9981], ["Si", "1a", 0.6292, 0, 0.123], ["Si", "1a", 0.6314, 0, 0.8745], ["Si", "1a", 1.0005, 0, 0.7511], ["Si", "1b", 0.2536, 0.5, 0.3751], ["Si", "1b", 0.2565, 0.5, 0.8725], ["Si", "1b", 0.3753, 0.5, 0.4983], ["Si", "1b", 0.3824, 0.5, 0.7516], ["Si", "1b", 0.751, 0.5, 0.1225], ["Si", "1b", 0.7534, 0.5, 0.874], ["Si", "1b", 0.7551, 0.5, 0.3749], ["Si", "1b", 0.8739, 0.5, 0.9989], ["Si", "1b", 0.8781, 0.5, 0.4972], ["Si", "1b", 0.8799, 0.5, 0.7521]], "relaxed_in": "r²SCAN", "starting_structure": "a calculated one from the Open Quantum Materials Database"}, "ground_state": {"method": "r²SCAN", "program": "our DFT code", "energy_above_hull_meV_per_atom": 9, "magnetic_order": "none"}, "notes_on_the_results": {"notes": ["Charges from +1 to −1 were calculated, in a supercell of 96 atoms whose images lie 11.1 Å apart. There, at one mean-value k-point, away from Γ, VASP relaxed ten defect structures with PBEsol, and then, with r²SCAN, the best at each charge that the defect held. A relaxation stops, often at its first step in the second functional, once it is predicted to gain under 4 meV more in the first or 8 meV in the second, and that gain is counted. One that runs out of steps may have up to 50 meV left. The size correction (after Kumagai and Oba) uses a static permittivity of 13.1. Of three sites it is on the one that is lowest at a charge of −1, by 0.11 and 0.16 eV in PBEsol. Its other charges were started only there, and on another site its levels may differ. Of the 14 sites that Ge has, only three were calculated.", "Aligned by the mean electrostatic potential, HSE06's valence-band top lies 0.20 eV below r²SCAN's, and its conduction-band bottom 0.13 eV above r²SCAN's, whose gap is 0.66 eV with the supercell's settings. Unless it is said below, a deep level stays put while those edges move, so its depth changes by that edge's shift.", "The level (0/−1) is shallow: no deeper state of its hole was found by a search that began in PBEsol, and a hydrogen-like model with a calculated band mass of 0.25 free-electron masses binds it by roughly 0.02 eV.", "At a charge of −1, it has 1 Si at 2.54 Å and 3 Ge at 2.55 Å, where Ge had 1 Si at 2.40 Å and 3 Ge at 2.44 Å.", "These energies put the crystal 9 meV per atom above its competing phases of other formulas, which is within the functional's error, so it is taken as level with them, which narrows the chemical potentials' range or fixes them.", "The remaining notes are on the crystal's structure and ground state.", "At its size, the gap in r²SCAN is typically 20 to 40% too narrow, by our tests, and can be under half the real one."]}, "run_times": {"this_property": ["Our DFT code, r²SCAN single point (32 atoms, 12 k-points): 28 s on 4 vCPUs (Intel Xeon).", "Our DFT code, HSE06 single point with band energies (32 atoms, 18 k-points, bands at 5 k-points): 6.2 min on 32 vCPUs (Intel Xeon).", "Our DFT code, r²SCAN single point with band energies (32 atoms, 36 k-points, bands at 4 k-points): 14 s on 16 vCPUs (Intel Xeon).", "Our DFT code, r²SCAN DFPT Γ-point phonons, permittivity and Born charges with their ground state (32 atoms, 36 k-points, 144-point k-mesh for the field's response in a reduced basis): 2.4 h on 16 vCPUs (Intel Xeon).", "Our DFT code, r²SCAN DFPT permittivity and Born charges with their ground state (32 atoms, 162 k-points, 384-point k-mesh for the density and further k-points of its own for the field's response): 10 min on 32 vCPUs (Intel Xeon).", "pydefect, finite-size charge corrections, 9 runs: 2 s each on 4 vCPUs (AMD EPYC), summing to 18 s.", "Its runs, timed or not, include those on the perfect crystal, and any on an element, but not those behind its hull of competing phases."]}}